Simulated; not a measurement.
{"formula": "Na2AmS3", "space_group": "C2/m", "property": "magnetic ground state among collinear orders", "method": {"name": "r²SCAN", "program": "dft", "known_error": "On compounds of Ce, Yb and the actinides in our tests, it told rightly whether a magnet has a net moment or is an antiferromagnet in 29 of 41, and gave moments to 30 of 43 that have no magnetic order."}, "notes": ["The moments are spins alone, and a site's is that within a sphere whose radius is about 0.4 of its atom's shortest bond.", "A label such as S1 counts that element's sites, in the structure's order.", "The values with spin–orbit coupling rest on a further run, with no atom moved and the spins started along c. All the others leave it out.", "The polarisation is averaged over about 0.1 eV.", "Nearly all the compounds of Am from which the hull is built are copies of like elements' compounds, so a missing competing phase is likelier than usual.", "A partly filled 5f shell has several states in r²SCAN, and a calculation can end in one that is up to 0.1 eV per atom above the lowest, with another gap and another ranking of the magnetic orders. In our tests against measurement, r²SCAN bound trivalent americium too weakly, by about 0.8 eV for each Am atom, and tetravalent by 0.4. So it can make americium divalent where it really isn't.", "The moments on americium are the spins alone, without the orbital moment. In trivalent americium, the usual kind, the orbital moment cancels the spin, so americium may really have no moment.", "r²SCAN can give a metal moments that are too large, or that the real one lacks, and can choose the wrong order."], "caution": "Some of these results are doubtful; see the notes after them.", "structure": {"cell": {"a": 6.985, "b": 12.087, "c": 6.931, "beta": 109.71}, "sites": [["Na", "2a", 0, 0, 0], ["Na", "2d", 0, 0.5, 0.5], ["Na", "4g", 0, 0.3398, 0], ["Am", "4h", 0, 0.1668, 0.5], ["S", "4i", 0.2235, 0, 0.7303], ["S", "8j", 0.2458, 0.1774, 0.2725]], "relaxed_in": "r²SCAN", "starting_structure": "a guess, made by putting other elements into another crystal's structure, with its cell estimated from like compounds, by learned potentials and a fit to DFT's volumes"}, "values": {"magnetic_order": "ferromagnetic", "kind_of_order_is_decided_in_this_method": false, "net_moment_μB_per_formula_unit": 5.0, "magnetisation_T": 0.42, "site_moments_μB": {"Am": 5.49, "S1": -0.22, "S2": -0.24}, "spin_polarisation_at_fermi_level_percent": 100, "whole_band_gap_of_the_insulating_spin_eV": 3.72, "with_spin_orbit": {"sizes_of_spin_moments_μB": {"Am": 5.23, "S": 0.2}, "net_spin_moment_μB_per_formula_unit": 4.86}, "without_it_on_the_same_k_points": {"sizes_of_spin_moments_μB": {"Am": 5.49, "S": 0.23}, "net_spin_moment_μB_per_formula_unit": 5.0}, "list_of_orders": [{"order": "parallel spins", "energy_meV_per_magnetic_atom": 0}, {"order": "spins opposed in none of the Am–Am pairs at 4.03 Å and all at 6.93 Å", "energy_meV_per_magnetic_atom": 3.8}, {"order": "spins opposed in 1/3 of the Am–Am pairs at 4.03 Å and all at 6.93 Å", "energy_meV_per_magnetic_atom": 51}, {"order": "spins opposed in 1/3 of the Am–Am pairs at 4.03 Å and none at 6.93 Å", "energy_meV_per_magnetic_atom": 51}, {"order": "spins opposed in all of the Am–Am pairs at 4.03 Å and half at 6.93 Å", "energy_meV_per_magnetic_atom": 218}]}, "ground_state": {"method": "r²SCAN", "program": "dft", "energy_above_hull_meV_per_atom": 28}, "notes_on_the_results": {"notes": ["By their coarse meshes of k-points, the list's energies can be several meV off.", "The magnetic order is undecided, since the lowest states are too close to rank with confidence. One of them has opposed spins and no net moment, and the values are for another.", "This is the lowest state found from 13 collinear starts. The list's distances and energies, per Am, are from rougher runs with fewer k-points, on the structure relaxed from parallel spins. With the full k-points, and relaxed only where that promised a gain, the best other state lies 3.0 meV per Am higher. The list leaves out further states, from +55 up.", "It is a half-metal, with its gap in the minority spin. r²SCAN puts the filled 5f levels of americium too high and the empty ones too low, which can close a gap, and then makes its magnetic order and spin polarisation unreliable."]}}